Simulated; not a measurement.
{"material": "Si₀.₂₅Ge₀.₇₅/Si₀.₇₅Ge₀.₂₅ on Si₀.₂₅Ge₀.₇₅(001)", "family": "junctions of silicon, germanium and tin", "design": {"substrate": "Si0.25Ge0.75", "face": "001", "first": "Si0.25Ge0.75", "second": "Si0.75Ge0.25"}, "junction": "Si₀.₂₅Ge₀.₇₅/Si₀.₇₅Ge₀.₂₅ on Si₀.₂₅Ge₀.₇₅(001)", "substrate": "Si0.25Ge0.75", "face": "001", "method": "VASP. Each layer is strained to the substrate's lattice and relaxed in r²SCAN+rVV10. Its band edges are HSE06's, plus the shift that spin–orbit coupling gives the valence edge in r²SCAN. A superlattice of the two, relaxed in r²SCAN, lines them up. An alloy's conduction edge is the centre of its lowest unfolded valley. Its valence edge comes from the centre of its cell's three top levels, split again by the standard three-band formula, with its parents' calculated splitting under this strain and the cell's own strength of spin–orbit coupling.", "check_against_measurements": {"summary": "Against 19 measured junctions on (001), the barrier for holes missed by 0.10 eV on average, which passed narrowly. Most were measured by only one laboratory each, 17 have pure silicon as one side, and only three differ in tin, by up to 10%. The four barriers for electrons all join silicon to alloys with at most 35% germanium, so those in germanium-rich or tin alloys are unchecked, as are junctions of germanium with its tin alloys, the (110) face and the gaps.", "properties": {"barrier for holes": {"bar": "met", "least_change_taken_as_resolved": "0.2 eV"}, "barrier for electrons": {"bar": "missed, with only four measured junctions against the six needed, though those were 0.05 eV off on average", "least_change_taken_as_resolved": "0.2 eV"}}}, "limits": "The atoms are at rest and the interfaces abrupt. Each layer is taken as coherent and uniform, whether or not it could be grown so. This method's gaps are mostly too small, by up to about 0.3 eV in cubic III–V compounds, 0.5 in cubic II–VI ones and 0.9 in ZnO, so it can close a narrow gap that is really open. Against the centre of the top levels in cells of 256 atoms, in r²SCAN without spin–orbit coupling, an alloy's valence edge was mostly within 0.04 eV, but up to 0.12 too low in alloys of very unlike anions, whose highest, partly localised level lay up to 0.18 above it. The small cell also mixes the valleys, so the conduction edge can lie 0.3 eV above the cell's lowest level, and is then uncertain by about 0.1.", "definition": "A barrier is the step in energy that a carrier meets in passing from the first layer into the second, as the mean of the superlattice's two interfaces. For electrons it is the second layer's conduction edge less the first's, and for holes the first layer's valence edge less the second's.", "barriers_eV": {"HSE06": {"electrons": -0.496, "holes": 0.207}, "HSE06 with spin–orbit coupling": {"electrons": -0.496, "holes": 0.276}}, "alignment_as_calculated": "of type II, with electrons in the second layer and holes in the first, whose edges lie 0.43 eV apart", "first_layer": {"material": "Si0.25Ge0.75", "cell": "one special quasirandom structure of 32 atoms", "unstrained_a_by_Vegards_law_A": 5.596, "mean_strain_in_plane_percent": 0.0, "strain_along_growth_axis_percent": -0.19, "mean_tensile_stress_in_plane_GPa": 0.2, "mean_bond_lengths_A": {"Ge–Ge": 2.441, "Si–Ge": 2.403, "Si–Si": 2.367}, "band_gap_eV": {"HSE06": 1.003, "HSE06 with spin–orbit coupling": 0.925}, "HSE06_valleys_above_conduction_edge_eV": {"Δ": [0.05, 0.04, 0.0], "X": [0.18, 0.15, 0.09], "L": [0.11, 0.12, 0.1, 0.13], "Γ": [0.69]}, "splitting_of_top_two_valence_bands_from_its_parents_under_this_strain_eV": 0.0, "small_cells_own_highest_level_above_the_valence_edge_eV": 0.003, "structure_before_relaxing": {"cell_A": [[7.914, 0.0, 0.0], [0.0, 7.914, 0.0], [0.0, 0.0, 11.192]], "symbols": ["Ge", "Ge", "Ge", "Ge", "Si", "Ge", "Ge", "Ge", "Ge", "Ge", "Ge", "Ge", "Si", "Si", "Ge", "Ge", "Ge", "Ge", "Ge", "Si", "Ge", "Ge", "Ge", "Ge", "Ge", "Ge", "Si", "Ge", "Si", "Ge", "Si", "Si"], "positions_A": [[0.0, 0.0, 0.7], [1.978, 0.0, 2.098], [1.978, 1.978, 3.498], [0.0, 1.978, 4.896], [0.0, 0.0, 6.296], [1.978, 0.0, 7.694], [1.978, 1.978, 9.094], [0.0, 1.978, 10.492], [0.0, 3.957, 0.7], [1.978, 3.957, 2.098], [1.978, 5.935, 3.498], [0.0, 5.935, 4.896], [0.0, 3.957, 6.296], [1.978, 3.957, 7.694], [1.978, 5.935, 9.094], [0.0, 5.935, 10.492], [3.957, 0.0, 0.7], [5.935, 0.0, 2.098], [5.935, 1.978, 3.498], [3.957, 1.978, 4.896], [3.957, 0.0, 6.296], [5.935, 0.0, 7.694], [5.935, 1.978, 9.094], [3.957, 1.978, 10.492], [3.957, 3.957, 0.7], [5.935, 3.957, 2.098], [5.935, 5.935, 3.498], [3.957, 5.935, 4.896], [3.957, 3.957, 6.296], [5.935, 3.957, 7.694], [5.935, 5.935, 9.094], [3.957, 5.935, 10.492]]}, "structure_after_relaxing": {"cell_A": [[7.914, 0.0, 0.0], [0.0, 7.914, 0.0], [0.0, 0.0, 11.171]], "symbols": ["Ge", "Ge", "Ge", "Ge", "Si", "Ge", "Ge", "Ge", "Ge", "Ge", "Ge", "Ge", "Si", "Si", "Ge", "Ge", "Ge", "Ge", "Ge", "Si", "Ge", "Ge", "Ge", "Ge", "Ge", "Ge", "Si", "Ge", "Si", "Ge", "Si", "Si"], "positions_A": [[-0.004, -0.005, 0.7], [1.989, -0.004, 2.1], [2.006, 1.983, 3.525], [-0.0, 1.983, 4.945], [-0.008, -0.012, 6.29], [1.959, -0.006, 7.651], [1.974, 2.008, 9.035], [-0.0, 1.987, 10.468], [-0.008, 3.963, 0.706], [1.984, 3.962, 2.094], [1.974, 5.932, 3.51], [-0.024, 5.93, 4.917], [0.017, 3.968, 6.311], [1.984, 3.962, 7.631], [2.005, 5.904, 9.051], [-0.023, 5.928, 10.438], [3.963, -0.035, 0.668], [5.927, -0.027, 2.13], [5.909, 1.987, 3.533], [3.957, 2.009, 4.921], [3.965, 0.02, 6.262], [5.955, -0.028, 7.68], [5.94, 1.983, 9.057], [3.958, 1.982, 10.46], [3.967, 3.992, 0.674], [5.931, 3.985, 2.125], [5.938, 5.928, 3.517], [3.979, 5.905, 4.894], [3.938, 3.94, 6.284], [5.928, 3.983, 7.657], [5.91, 5.93, 9.072], [3.979, 5.932, 10.431]]}}, "second_layer": {"material": "Si0.75Ge0.25", "cell": "one special quasirandom structure of 32 atoms", "unstrained_a_by_Vegards_law_A": 5.486, "mean_strain_in_plane_percent": 2.01, "strain_along_growth_axis_percent": -1.72, "mean_tensile_stress_in_plane_GPa": 3.5, "mean_bond_lengths_A": {"Ge–Ge": 2.45, "Si–Ge": 2.41, "Si–Si": 2.377}, "band_gap_eV": {"HSE06": 0.713, "HSE06 with spin–orbit coupling": 0.704}, "HSE06_valleys_above_conduction_edge_eV": {"Δ": [0.35, 0.36, 0.0], "X": [0.43, 0.46, 0.16], "L": [0.82, 0.83, 0.82, 0.83], "Γ": [2.16]}, "splitting_of_top_two_valence_bands_from_its_parents_under_this_strain_eV": 0.227, "small_cells_own_highest_level_above_the_valence_edge_eV": 0.003, "structure_before_relaxing": {"cell_A": [[7.914, 0.0, 0.0], [0.0, 7.914, 0.0], [0.0, 0.0, 10.769]], "symbols": ["Si", "Si", "Si", "Ge", "Ge", "Si", "Si", "Si", "Si", "Si", "Si", "Si", "Ge", "Si", "Ge", "Si", "Si", "Si", "Si", "Si", "Ge", "Si", "Si", "Si", "Si", "Ge", "Ge", "Si", "Si", "Ge", "Si", "Si"], "positions_A": [[0.0, 0.0, 0.673], [1.978, 0.0, 2.019], [1.978, 1.978, 3.365], [0.0, 1.978, 4.712], [0.0, 0.0, 6.058], [1.978, 0.0, 7.404], [1.978, 1.978, 8.75], [0.0, 1.978, 10.096], [0.0, 3.957, 0.673], [1.978, 3.957, 2.019], [1.978, 5.935, 3.365], [0.0, 5.935, 4.712], [0.0, 3.957, 6.058], [1.978, 3.957, 7.404], [1.978, 5.935, 8.75], [0.0, 5.935, 10.096], [3.957, 0.0, 0.673], [5.935, 0.0, 2.019], [5.935, 1.978, 3.365], [3.957, 1.978, 4.712], [3.957, 0.0, 6.058], [5.935, 0.0, 7.404], [5.935, 1.978, 8.75], [3.957, 1.978, 10.096], [3.957, 3.957, 0.673], [5.935, 3.957, 2.019], [5.935, 5.935, 3.365], [3.957, 5.935, 4.712], [3.957, 3.957, 6.058], [5.935, 3.957, 7.404], [5.935, 5.935, 8.75], [3.957, 5.935, 10.096]]}, "structure_after_relaxing": {"cell_A": [[7.914, 0.0, 0.0], [0.0, 7.914, 0.0], [0.0, 0.0, 10.783]], "symbols": ["Si", "Si", "Si", "Ge", "Ge", "Si", "Si", "Si", "Si", "Si", "Si", "Si", "Ge", "Si", "Ge", "Si", "Si", "Si", "Si", "Si", "Ge", "Si", "Si", "Si", "Si", "Ge", "Ge", "Si", "Si", "Ge", "Si", "Si"], "positions_A": [[0.003, 0.008, 0.68], [1.986, -0.003, 2.011], [2.006, 1.978, 3.327], [0.003, 1.969, 4.67], [0.005, -0.021, 6.095], [1.983, 0.024, 7.445], [1.983, 1.977, 8.771], [0.01, 1.976, 10.109], [0.023, 3.951, 0.653], [1.982, 3.96, 2.003], [1.982, 5.936, 3.349], [0.032, 5.942, 4.699], [0.027, 3.975, 6.064], [2.007, 3.932, 7.422], [1.988, 5.936, 8.778], [-0.017, 5.939, 10.136], [3.953, 0.004, 0.675], [5.927, 0.025, 1.999], [5.906, 1.957, 3.354], [3.952, 1.996, 4.691], [3.952, 0.007, 6.072], [5.931, -0.003, 7.46], [5.932, 1.958, 8.796], [3.948, 1.972, 10.114], [3.933, 3.954, 0.648], [5.932, 3.931, 1.99], [5.931, 5.957, 3.377], [3.924, 5.918, 4.719], [3.932, 3.951, 6.044], [5.906, 3.961, 7.439], [5.929, 5.957, 8.804], [3.976, 5.943, 10.141]]}}, "superlattice_before_relaxing": {"cell_A": [[7.914, 0.0, 0.0], [0.0, 7.914, 0.0], [0.0, 0.0, 32.932]], "symbols": ["Ge", "Ge", "Ge", "Ge", "Si", "Ge", "Ge", "Ge", "Ge", "Ge", "Ge", "Ge", "Si", "Si", "Ge", "Ge", "Ge", "Ge", "Ge", "Si", "Ge", "Ge", "Ge", "Ge", "Ge", "Ge", "Si", "Ge", "Si", "Ge", "Si", "Si", "Ge", "Ge", "Ge", "Ge", "Ge", "Ge", "Ge", "Ge", "Ge", "Ge", "Ge", "Si", "Ge", "Ge", "Si", "Ge", "Si", "Si", "Si", "Ge", "Ge", "Si", "Si", "Si", "Si", "Si", "Si", "Si", "Ge", "Si", "Ge", "Si", "Si", "Si", "Si", "Si", "Ge", "Si", "Si", "Si", "Si", "Ge", "Ge", "Si", "Si", "Ge", "Si", "Si", "Si", "Si", "Si", "Ge", "Si", "Si", "Si", "Si", "Si", "Si", "Si", "Si", "Si", "Ge", "Ge", "Si"], "positions_A": [[7.91, 7.909, 0.7], [1.989, 7.91, 2.1], [2.006, 1.983, 3.525], [7.913, 1.983, 4.945], [7.906, 7.902, 6.29], [1.959, 7.908, 7.651], [1.974, 2.008, 9.035], [7.914, 1.987, 10.468], [7.906, 3.963, 0.706], [1.984, 3.962, 2.094], [1.974, 5.932, 3.51], [7.89, 5.93, 4.917], [0.017, 3.968, 6.311], [1.984, 3.962, 7.631], [2.005, 5.904, 9.051], [7.891, 5.928, 10.438], [3.963, 7.879, 0.668], [5.927, 7.887, 2.13], [5.909, 1.987, 3.533], [3.957, 2.009, 4.921], [3.965, 0.02, 6.262], [5.955, 7.886, 7.68], [5.94, 1.983, 9.057], [3.958, 1.982, 10.46], [3.967, 3.992, 0.674], [5.931, 3.985, 2.125], [5.938, 5.928, 3.517], [3.979, 5.905, 4.894], [3.938, 3.94, 6.284], [5.928, 3.983, 7.657], [5.91, 5.93, 9.072], [3.979, 5.932, 10.431], [7.91, 7.909, 11.871], [1.989, 7.91, 13.271], [2.006, 1.983, 14.697], [7.913, 1.983, 16.116], [7.906, 3.963, 11.877], [1.984, 3.962, 13.265], [1.974, 5.932, 14.682], [7.89, 5.93, 16.088], [3.963, 7.879, 11.839], [5.927, 7.887, 13.302], [5.909, 1.987, 14.704], [3.957, 2.009, 16.092], [3.967, 3.992, 11.845], [5.931, 3.985, 13.297], [5.938, 5.928, 14.688], [3.979, 5.905, 16.066], [0.003, 0.008, 17.437], [1.986, 7.911, 18.768], [2.006, 1.978, 20.083], [0.003, 1.969, 21.427], [0.005, 7.893, 22.851], [1.983, 0.024, 24.201], [1.983, 1.977, 25.528], [0.01, 1.976, 26.865], [0.023, 3.951, 17.41], [1.982, 3.96, 18.76], [1.982, 5.936, 20.106], [0.032, 5.942, 21.456], [0.027, 3.975, 22.821], [2.007, 3.932, 24.179], [1.988, 5.936, 25.535], [7.897, 5.939, 26.892], [3.953, 0.004, 17.432], [5.927, 0.025, 18.755], [5.906, 1.957, 20.11], [3.952, 1.996, 21.448], [3.952, 0.007, 22.829], [5.931, 7.911, 24.217], [5.932, 1.958, 25.553], [3.948, 1.972, 26.87], [3.933, 3.954, 17.405], [5.932, 3.931, 18.747], [5.931, 5.957, 20.134], [3.924, 5.918, 21.476], [3.932, 3.951, 22.801], [5.906, 3.961, 24.195], [5.929, 5.957, 25.561], [3.976, 5.943, 26.898], [0.003, 0.008, 28.22], [1.986, 7.911, 29.551], [2.006, 1.978, 30.867], [0.003, 1.969, 32.21], [0.023, 3.951, 28.193], [1.982, 3.96, 29.544], [1.982, 5.936, 30.889], [0.032, 5.942, 32.239], [3.953, 0.004, 28.215], [5.927, 0.025, 29.539], [5.906, 1.957, 30.894], [3.952, 1.996, 32.232], [3.933, 3.954, 28.188], [5.932, 3.931, 29.531], [5.931, 5.957, 30.917], [3.924, 5.918, 32.259]]}, "superlattice_after_relaxing": {"cell_A": [[7.914, 0.0, 0.0], [0.0, 7.914, 0.0], [0.0, 0.0, 32.932]], "symbols": ["Ge", "Ge", "Ge", "Ge", "Si", "Ge", "Ge", "Ge", "Ge", "Ge", "Ge", "Ge", "Si", "Si", "Ge", "Ge", "Ge", "Ge", "Ge", "Si", "Ge", "Ge", "Ge", "Ge", "Ge", "Ge", "Si", "Ge", "Si", "Ge", "Si", "Si", "Ge", "Ge", "Ge", "Ge", "Ge", "Ge", "Ge", "Ge", "Ge", "Ge", "Ge", "Si", "Ge", "Ge", "Si", "Ge", "Si", "Si", "Si", "Ge", "Ge", "Si", "Si", "Si", "Si", "Si", "Si", "Si", "Ge", "Si", "Ge", "Si", "Si", "Si", "Si", "Si", "Ge", "Si", "Si", "Si", "Si", "Ge", "Ge", "Si", "Si", "Ge", "Si", "Si", "Si", "Si", "Si", "Ge", "Si", "Si", "Si", "Si", "Si", "Si", "Si", "Si", "Si", "Ge", "Ge", "Si"], "positions_A": [[7.919, 7.892, 0.709], [1.989, 7.924, 2.115], [1.999, 1.987, 3.54], [7.907, 1.984, 4.949], [7.903, 7.898, 6.282], [1.958, 7.907, 7.643], [1.973, 2.011, 9.027], [7.914, 1.992, 10.465], [7.914, 3.976, 0.678], [1.981, 3.947, 2.089], [1.979, 5.927, 3.498], [7.888, 5.928, 4.902], [0.015, 3.972, 6.306], [1.984, 3.962, 7.622], [2.006, 5.902, 9.044], [7.889, 5.924, 10.432], [3.952, 7.914, 0.672], [5.924, 7.887, 2.125], [5.914, 1.992, 3.521], [3.963, 2.012, 4.915], [3.967, 0.02, 6.254], [5.955, 7.885, 7.677], [5.941, 1.985, 9.052], [3.957, 1.985, 10.452], [3.957, 3.955, 0.656], [5.932, 3.984, 2.099], [5.932, 5.923, 3.502], [3.98, 5.901, 4.887], [3.94, 3.939, 6.279], [5.927, 3.985, 7.651], [5.91, 5.928, 9.066], [3.981, 5.929, 10.422], [7.908, 7.908, 11.857], [1.989, 7.905, 13.248], [2.013, 1.97, 14.672], [7.927, 1.971, 16.087], [7.904, 3.965, 11.884], [1.99, 3.969, 13.269], [1.976, 5.946, 14.682], [7.889, 5.945, 16.089], [3.966, 7.876, 11.824], [5.927, 7.887, 13.288], [5.903, 1.975, 14.704], [3.946, 1.973, 16.092], [3.969, 3.995, 11.843], [5.926, 3.985, 13.307], [5.937, 5.94, 14.689], [3.981, 5.943, 16.074], [-0.001, 0.004, 17.475], [1.993, 7.911, 18.778], [2.009, 1.977, 20.094], [0.004, 1.969, 21.434], [0.004, 7.893, 22.859], [1.982, 0.024, 24.21], [1.983, 1.979, 25.532], [0.011, 1.977, 26.866], [0.026, 3.954, 17.441], [1.986, 3.961, 18.775], [1.989, 5.937, 20.118], [0.032, 5.943, 21.46], [0.027, 3.976, 22.828], [2.007, 3.932, 24.185], [1.988, 5.935, 25.54], [7.899, 5.937, 26.896], [3.957, 0.021, 17.436], [5.921, 0.026, 18.772], [5.903, 1.958, 20.124], [3.951, 1.996, 21.461], [3.952, 0.008, 22.841], [5.931, 7.91, 24.227], [5.932, 1.958, 25.56], [3.947, 1.972, 26.875], [3.93, 3.938, 17.412], [5.926, 3.93, 18.759], [5.924, 5.957, 20.146], [3.923, 5.918, 21.492], [3.931, 3.95, 22.812], [5.906, 3.961, 24.204], [5.929, 5.957, 25.57], [3.975, 5.942, 26.905], [0.006, 0.01, 28.213], [1.98, 7.913, 29.552], [2.003, 1.976, 30.872], [-0.001, 1.968, 32.219], [0.025, 3.949, 28.196], [1.981, 3.958, 29.547], [1.977, 5.937, 30.886], [0.03, 5.943, 32.245], [3.951, 0.004, 28.219], [5.934, 0.026, 29.527], [5.91, 1.949, 30.888], [3.957, 1.971, 32.22], [3.933, 3.953, 28.193], [5.933, 3.929, 29.533], [5.938, 5.965, 30.907], [3.928, 5.941, 32.233]]}, "run_times": ["r²SCAN+rVV10 relaxation of a strained layer in VASP, 2 runs (32 atoms): 1,113 to 1,491 s each on 16 vCPUs (AMD EPYC).", "r²SCAN and HSE06 levels of a strained layer in VASP, 2 runs (32 atoms): 810 to 3,359 s each on 16 vCPUs (AMD EPYC).", "r²SCAN levels of a strained layer, without and with spin–orbit coupling, in VASP, 2 runs (32 atoms): 360 to 682 s each on 16 vCPUs (Intel Xeon).", "r²SCAN relaxation of the superlattice in VASP (96 atoms): 704 s on 60 vCPUs (AMD EPYC)."]}